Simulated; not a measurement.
{"title": "The residual resistivity of Al3Zr (D023) with O between the sites, 2.9 for each 100 of all its sites", "composition, at.%": {"Zr": 24.3, "Al": 72.9, "O": 2.8}, "the perfect crystal": "Al3Zr (D023), I4/mmm (139)", "series": ["The residual resistivity of Al3Zr (D023) with O between the sites", "The residual resistivity of Al3Zr (D023) with defects, about 3 for each 100 of all the crystal's sites", "The residual resistivity of conductors with O between the sites, about 3 for each 100 of all the crystal's sites"], "method": "The Kubo–Greenwood formula, summed by our own script on the levels and velocities of plane-wave PAW DFT in VASP 6.6.1, in r²SCAN, PBEsol and LDA, all on structures that PBEsol relaxed at 520 eV on 2×2×2 k-points. Each method has one self-consistent run on each cell, on 8 other inequivalent k-points, at 400 eV, with a Gaussian smearing of 0.1 eV and the PBE PAW datasets O, Al and Zr_sv. The runs have no spin, and no moments were tried. A periodic cell conducts perfectly by itself, so each one's conductivity, as a mean over directions, was summed with an added scattering rate η of 0.1 to 0.5 eV (a Lorentzian's half width), and fitted to 1/(ρ + aη) + cη. The result is the cells' mean ρ, and the extrapolation is our own. The atoms are at rest, so it leaves out phonons, as well as grain boundaries, surfaces, spin–orbit coupling and localisation beyond the cell.", "structures found by": "Three supercells of different shapes each had 52 Zr and 156 Al sites. In each, 6 O atoms were put at random, but at least 2.45 Å apart, on images of one place. That place is the lowest that the learned potential PET-MAD found for a lone one, by relaxing it from 8 holes and points between neighbours. Each cell was shaken and relaxed on PET-MAD, and PBEsol then relaxed its atoms and its cell. The disorder is frozen in, and wasn't annealed. We didn't calculate whether the crystal would hold so much, or would hold it in this form, so a real film may instead have other defects, clusters or a second phase.", "our tests": "We compared about 680 of our results with about 3 defects for each 100 sites, in PBEsol, with the dilute limit by another method and program, which they needn't match exactly. In hosts with ample carriers, about 530 defects with no spin gave a median of 0.99 times that limit, with four fifths between 0.78 and 1.22 times, and all between 0.3 and 2.5. Another 70 weak scatterers, whose limit is under 5 µΩ·cm, gave 0.8 to 2.3 times, and 34 that were run with spin 0.2 to 1.9. In semimetals and other hosts with few carriers, 46 gave 0.1 to 3.3 times. That leaves out the cases that we call unresolved and ten whose guests lay in another place, and no larger amount was compared. The functionals share these errors, so their spread is no bound on them.", "lab check": "This method narrowly passed its lab check on crystals. r²SCAN (or PBEsol, for three with moments) was off by a factor of 1.32 on average, where our limit for passing is 1.35, against the measured residual resistivities of 21 crystals with 2 to 26% of vacancies or solutes. It gave 0.6 to 1.3 times the measured value, but 3.5 times for one nitride whose perfect crystal is unstable. It put in the right order all ten pairs that differ only in amount, and whose measured values differ by over 20%. None had interstitials or exchanged atoms, and none was of NiAl, TiN, Ru, Mo, Rh or Ir.", "results": {"r²SCAN": {"the residual resistivity, in µΩ·cm": 84.0, "the same from each cell alone, µΩ·cm": [88.6, 81.3, 81.9], "the same from η of 0.2 to 0.6 eV, µΩ·cm": 92.6, "the same for the perfect crystal, which should give zero, µΩ·cm": 1.9, "states at the Fermi level, per eV and atom": 0.27, "the perfect crystal's states there": 0.24}, "PBEsol": {"the residual resistivity, in µΩ·cm": 84.2, "the same from each cell alone, µΩ·cm": [88.5, 82.4, 81.6], "the same from η of 0.2 to 0.6 eV, µΩ·cm": 93.1, "the same for the perfect crystal, which should give zero, µΩ·cm": 2.5, "states at the Fermi level, per eV and atom": 0.29, "the perfect crystal's states there": 0.26}, "LDA": {"the residual resistivity, in µΩ·cm": 84.6, "the same from each cell alone, µΩ·cm": [89.1, 82.4, 82.1], "the same from η of 0.2 to 0.6 eV, µΩ·cm": 93.5, "the same for the perfect crystal, which should give zero, µΩ·cm": 2.6, "states at the Fermi level, per eV and atom": 0.29, "the perfect crystal's states there": 0.26}}, "the methods' range, as % of their mean": 1, "the resistivity over the number of defects for each 100 of all the sites, µΩ·cm": {"r²SCAN": 29, "PBEsol": 29, "LDA": 29}, "each element's rough share of the states at the Fermi level within the atoms' spheres, in r²SCAN, %": {"Zr": 75, "Al": 23, "O": 2}, "the relaxed cells, in PBEsol": {"density, g/cm³": 4.16, "the perfect crystal's density, g/cm³": 4.19, "swelling over the perfect crystal with as many sites, % by volume (unsure by 0.5 points or more)": 1.6, "a guest's mean number of host atoms within 1.25 times its distance from the second nearest": {"Al": 3.0, "Zr": 1.0}, "the largest principal strain of any cell against the perfect crystal, at equal volumes, % (unsure by up to 2 points)": 0.9, "rms move of the atoms from their sites, Å": 0.07, "shortest and typical distance from an atom of the first element to the nearest of the second, Å": {"O–O": [2.56, 4.51], "O–Zr": [2.16, 2.18], "O–Al": [1.82, 1.83], "Zr–Zr": [3.87, 3.97], "Zr–Al": [2.77, 2.82], "Al–Al": [2.65, 2.83]}}, "the first cell": {"vectors, Å": [[-8.03, -12.049, 0.0], [12.067, -8.047, -0.002], [-0.002, 0.002, 17.176]], "atoms, Å": [["O", 7.08, -7.08, 12.04], ["O", 3.0, -9.08, 5.04], ["O", 3.06, -3.05, 5.07], ["O", 2.97, -17.14, 13.67], ["O", 1.04, -11.03, 5.06], ["O", 5.1, -11.0, 13.67], ["Al", 2.02, -16.1, 17.14], ["Al", -0.01, -14.07, 17.17], ["Al", 2.03, -16.09, 4.29], ["Al", 0.02, -14.09, 4.28], ["Al", 0.01, -16.08, 6.43], ["Al", 0.01, -16.08, 10.72], ["Al", 4.05, -18.07, 8.58], ["Al", 2.03, -16.08, 8.58], ["Al", 4.19, -18.25, 12.86], ["Al", 1.91, -15.89, 12.85], ["Al", 2.04, -18.1, 15.03], ["Al", 2.03, -18.09, 2.14], ["Al", 6.08, -16.09, 0.02], ["Al", 4.04, -14.07, 0.03], ["Al", 6.06, -16.1, 4.3], ["Al", 4.1, -14.13, 4.31], ["Al", 4.04, -16.09, 6.44], ["Al", 4.05, -16.06, 10.73], ["Al", -2.01, -12.06, 17.17], ["Al", -4.01, -10.05, 0.01], ["Al", -1.97, -12.0, 4.3], ["Al", -4.01, -10.04, 4.3], ["Al", -4.01, -12.05, 6.43], ["Al", -4.02, -12.05, 10.74], ["Al", 0.02, -14.07, 8.59], ["Al", -2.02, -12.04, 8.6], ["Al", -0.06, -14.01, 12.88], ["Al", -2.02, -12.04, 12.88], ["Al", -2.03, -14.05, 15.02], ["Al", -1.99, -14.08, 2.12], ["Al", 2.0, -12.05, 0.01], ["Al", -0.01, -10.04, 17.17], ["Al", 2.13, -12.26, 4.23], ["Al", -0.17, -9.93, 4.23], ["Al", 0.04, -12.03, 6.41], ["Al", 0.0, -12.06, 10.74], ["Al", 4.05, -14.09, 8.6], ["Al", 2.02, -12.09, 8.61], ["Al", 4.05, -14.06, 12.88], ["Al", 1.97, -12.08, 12.89], ["Al", 1.98, -14.1, 15.05], ["Al", 2.02, -14.09, 2.12], ["Al", 6.05, -12.05, 17.16], ["Al", 4.04, -10.05, 17.14], ["Al", 6.1, -12.12, 4.31], ["Al", 4.24, -10.15, 4.22], ["Al", 4.05, -12.08, 6.43], ["Al", 4.02, -12.08, 10.74], ["Al", -4.02, -6.03, 8.61], ["Al", 6.05, -12.09, 8.59], ["Al", -3.94, -6.08, 12.9], ["Al", 6.22, -12.2, 12.85], ["Al", 6.1, -14.04, 15.04], ["Al", 6.05, -14.08, 2.16], ["Al", -1.98, -4.03, 0.02], ["Al", 8.08, -10.06, 17.17], ["Al", -2.04, -4.0, 4.31], ["Al", 8.04, -10.05, 4.29], ["Al", 8.06, -12.07, 6.46], ["Al", 8.07, -12.06, 10.72], ["Al", -4.03, -10.03, 8.6], ["Al", 6.05, -16.08, 8.6], ["Al", -4.01, -10.04, 12.89], ["Al", 6.09, -16.07, 12.9], ["Al", -6.01, -10.06, 15.02], ["Al", -6.02, -10.04, 2.17], ["Al", -2.0, -8.04, 0.01], ["Al", -3.99, -6.03, 0.02], ["Al", -2.08, -7.99, 4.32], ["Al", 8.05, -14.07, 4.29], ["Al", -4.03, -8.03, 6.47], ["Al", -4.01, -8.03, 10.75], ["Al", -0.03, -10.06, 8.61], ["Al", -2.02, -8.03, 8.61], ["Al", 0.01, -10.04, 12.89], ["Al", -1.98, -8.06, 12.89], ["Al", -2.0, -10.04, 15.03], ["Al", -2.01, -10.05, 2.1], ["Al", 2.0, -8.04, 17.17], ["Al", 0.01, -6.03, 0.01], ["Al", 1.92, -7.84, 4.23], ["Al", -0.12, -6.03, 4.33], ["Al", -0.03, -8.03, 6.44], ["Al", 0.0, -8.03, 10.75], ["Al", 4.05, -10.05, 8.6], ["Al", 2.0, -8.01, 8.62], ["Al", 3.83, -9.95, 12.85], ["Al", 1.95, -7.98, 12.88], ["Al", 2.01, -10.04, 15.02], ["Al", 2.02, -10.05, 2.09], ["Al", 6.04, -8.03, 17.16], ["Al", 4.02, -6.02, 17.17], ["Al", 6.05, -8.04, 4.28], ["Al", 4.05, -6.03, 4.27], ["Al", 4.01, -8.05, 6.38], ["Al", 4.03, -8.04, 10.74], ["Al", 8.06, -10.07, 8.6], ["Al", 6.05, -8.04, 8.61], ["Al", 8.08, -10.07, 12.89], ["Al", 5.91, -8.18, 12.93], ["Al", 6.05, -10.06, 15.03], ["Al", 6.06, -10.05, 2.09], ["Al", 10.07, -8.05, 17.17], ["Al", 8.04, -6.04, 17.17], ["Al", 10.05, -8.04, 4.29], ["Al", 8.05, -6.03, 4.29], ["Al", 8.04, -8.03, 6.43], ["Al", 8.05, -8.04, 10.73], ["Al", -0.03, -2.0, 8.6], ["Al", 10.06, -8.04, 8.59], ["Al", 0.01, -2.01, 12.88], ["Al", 10.08, -8.07, 12.88], ["Al", 10.08, -10.06, 15.02], ["Al", 10.07, -10.06, 2.17], ["Al", -0.03, -6.01, 8.61], ["Al", -2.01, -4.01, 8.6], ["Al", -0.01, -6.01, 12.88], ["Al", -2.0, -4.02, 12.88], ["Al", -1.98, -6.04, 15.04], ["Al", -2.01, -6.02, 2.14], ["Al", 2.01, -4.01, 17.17], ["Al", 0.02, -2.03, 0.02], ["Al", 1.88, -4.2, 4.26], ["Al", -0.05, -1.99, 4.3], ["Al", -0.02, -4.01, 6.43], ["Al", -0.01, -4.01, 10.74], ["Al", 3.99, -6.01, 8.56], ["Al", 1.98, -3.99, 8.57], ["Al", 3.97, -6.0, 12.87], ["Al", 2.0, -4.01, 12.87], ["Al", 2.0, -6.01, 15.02], ["Al", 2.04, -6.03, 2.08], ["Al", 6.02, -4.02, 17.17], ["Al", -4.02, -14.06, 17.17], ["Al", -1.97, -16.08, 4.28], ["Al", -3.83, -13.93, 4.25], ["Al", 4.02, -4.01, 6.41], ["Al", 3.98, -3.97, 10.7], ["Al", 8.04, -6.02, 8.61], ["Al", -2.0, -16.04, 8.55], ["Al", 8.17, -5.91, 12.93], ["Al", -2.03, -16.03, 12.87], ["Al", 6.03, -6.03, 15.01], ["Al", 6.05, -6.04, 2.15], ["Al", -6.0, -12.06, 0.01], ["Al", 4.04, -18.09, 17.16], ["Al", -6.05, -12.01, 4.29], ["Al", 4.03, -18.09, 4.29], ["Al", 4.0, -20.06, 6.45], ["Al", 12.06, -8.05, 10.73], ["Al", -4.02, -14.04, 8.55], ["Al", -6.03, -12.02, 8.61], ["Al", -4.0, -14.07, 12.87], ["Al", -5.96, -12.11, 12.89], ["Al", 2.03, -2.03, 15.04], ["Al", 2.01, -2.01, 2.14], ["Zr", 0.03, -16.09, 2.01], ["Zr", -0.06, -16.05, 15.15], ["Zr", 2.08, -18.07, 10.58], ["Zr", 2.01, -18.08, 6.56], ["Zr", 4.04, -16.09, 2.02], ["Zr", 4.11, -16.01, 15.17], ["Zr", -4.01, -12.06, 2.05], ["Zr", -4.01, -12.05, 15.14], ["Zr", -2.02, -14.05, 10.61], ["Zr", -1.93, -14.02, 6.56], ["Zr", -0.01, -12.08, 1.99], ["Zr", -0.01, -12.05, 15.14], ["Zr", 2.01, -14.08, 10.62], ["Zr", 2.05, -14.12, 6.58], ["Zr", 4.04, -12.06, 2.05], ["Zr", 3.97, -12.13, 15.17], ["Zr", 6.06, -14.06, 10.64], ["Zr", 6.05, -14.08, 6.56], ["Zr", 8.06, -12.06, 2.03], ["Zr", 8.13, -12.1, 15.17], ["Zr", -6.02, -10.04, 10.66], ["Zr", -6.03, -10.04, 6.55], ["Zr", -4.01, -8.04, 2.04], ["Zr", -4.0, -8.04, 15.15], ["Zr", -2.01, -10.04, 10.63], ["Zr", -2.06, -10.02, 6.58], ["Zr", 0.0, -8.04, 2.07], ["Zr", 0.0, -8.04, 15.14], ["Zr", 2.01, -10.05, 10.61], ["Zr", 2.02, -10.04, 6.72], ["Zr", 4.06, -8.03, 1.97], ["Zr", 4.0, -7.98, 15.14], ["Zr", 6.03, -10.1, 10.57], ["Zr", 6.09, -10.07, 6.58], ["Zr", 8.06, -8.05, 2.02], ["Zr", 8.07, -8.06, 15.17], ["Zr", 10.07, -10.06, 10.62], ["Zr", 10.04, -10.04, 6.56], ["Zr", -2.0, -6.03, 10.64], ["Zr", -2.03, -6.02, 6.56], ["Zr", 0.01, -4.02, 2.06], ["Zr", 0.01, -4.02, 15.14], ["Zr", 2.0, -6.0, 10.61], ["Zr", 1.95, -6.04, 6.6], ["Zr", 4.04, -4.04, 2.0], ["Zr", 4.01, -4.02, 15.15], ["Zr", 5.94, -5.95, 10.57], ["Zr", 6.03, -6.03, 6.57], ["Zr", 4.03, -20.09, 2.02], ["Zr", 0.05, -0.06, 15.17], ["Zr", 2.0, -2.0, 10.61], ["Zr", 1.93, -1.94, 6.58]]}, "run_times": ["relaxations with the learned potential PET-MAD, and not DFT, 5 runs (57 to 214 atoms): 36 to 81 s each on 4 vCPUs (AMD EPYC).", "PBEsol relaxation, in VASP, 4 runs (208 to 214 atoms): 1,642 to 2,639 s each on 32 vCPUs (AMD EPYC, Intel Xeon).", "r²SCAN single point with optical matrix elements, in VASP, 6 runs (208 to 214 atoms): 1,488 to 2,969 s each on 32 vCPUs (AMD EPYC, Intel Xeon).", "PBEsol single point with optical matrix elements, in VASP, 6 runs (208 to 214 atoms): 1,039 to 2,938 s each on 32 vCPUs (AMD EPYC).", "LDA single point with optical matrix elements, in VASP, 6 runs (208 to 214 atoms): 736 to 1,996 s each on 32 vCPUs (AMD EPYC, Intel Xeon)."]}